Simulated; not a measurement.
{"formula": "SrCa2Pd6Pt3", "space_group": "R-3m", "property": "plasma frequency and Fermi velocity", "method": {"name": "r²SCAN", "program": "The DFT code and BoltzTraP2 26.3.1", "known_error": "In our tests on 28 metals, its plasma frequencies missed the measured ones by 13% in the median and were mostly too high, most of all in the magnets Fe and FeSn, at 1.7 and 2.6 times the measured."}, "notes": ["BoltzTraP2 interpolated the bands from 663 irreducible k-points. The sums over the Fermi surface are at 300 K, without spin–orbit coupling. The plasma frequency is Drude's, unscreened. All electrons are taken to have one mean free path λ, which isn't calculated. Correlations that make electrons heavier are left out."], "structure": {"cell": {"a": 5.422, "c": 26.325}, "sites": [["Sr", "3a", 0, 0, 0], ["Ca", "6c", 0, 0, 0.141], ["Pd", "18h", 0.1654, 0.8346, 0.2488], ["Pt", "3b", 0, 0, 0.5], ["Pt", "6c", 0, 0, 0.3322]], "relaxed_in": "r²SCAN", "starting_structure": "a calculated one from the Open Quantum Materials Database"}, "values": {"plasma_frequency_eV": 3.03, "rms_fermi_velocity_1e5_m_per_s": 3.16, "resistivity_times_mean_free_path_1e-16_ohm_m2": 19.2, "lowest_plasma_frequency_eV": 2.76, "highest_plasma_frequency_eV": 3.15, "resistivity_times_mean_free_path_along_best_axis_1e-16_ohm_m2": 17.5, "resistivity_times_mean_free_path_along_worst_axis_1e-16_ohm_m2": 23.6}, "ground_state": {"method": "r²SCAN", "program": "dft", "energy_above_hull_meV_per_atom": 66, "magnetic_order": "none"}, "notes_on_the_results": {"notes": ["The plasma frequency is 3.15 eV in the ab plane and 2.76 along c, with a root mean square of 3.03. On their own k-mesh, these sums have 0.65 states per eV and atom at the Fermi level.", "The resistivity times λ is 17.5 × 10⁻¹⁶ Ω m² in the ab plane and 23.6 along c, with a harmonic mean of 19.2."]}, "run_times": {"this_property": ["r²SCAN single point with band energies (12 atoms, 242 k-points, bands at 48 k-points): 32 s on 4 vCPUs (Intel Xeon).", "r²SCAN single point with band energies, 6 runs (12 atoms, 242 k-points): from 12 s (bands at 98 k-points) to 55 s (bands at 663 k-points) on 16 vCPUs, summing to 3.1 min.", "BoltzTraP2, band interpolation and Boltzmann transport, 4 runs (12 atoms, 8 bands): from 4 s (48 irreducible k-points) to 7 s (663 irreducible k-points) on 4 vCPUs (AMD EPYC), summing to 20 s.", "Together these used 53 vCPU-minutes."]}}